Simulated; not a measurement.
{"formula": "Sc3MoRu4", "space_group": "P4/mmm", "property": "Mössbauer parameters", "of": {"nucleus": "99Ru"}, "method": {"name": "r²SCAN", "program": "dft", "known_error": "In our tests its isomer shifts missed 11 measured ones by 0.06 mm/s on average, of a range of 1.9."}, "notes": ["The parameters are for atoms at rest. Velocities are for the γ ray of 89.4 keV. The coupling is eQVzz, for the excited level's tabulated quadrupole moment Q of +231 mb (Stone, IAEA, INDC(NDS)-0833, 2021). A site's number counts its element's sites in the structure's order.", "The isomer shift is against Ru metal, from the density at the nucleus by a straight line that is fitted to the measured shifts of 11 sites. Four of those are complex ions, which we calculated in salts of our own choice. We haven't compared this nucleus's calculated couplings with measured ones."], "structure": {"cell": {"a": 3.15, "c": 12.789}, "sites": [["Sc", "1a", 0, 0, 0], ["Sc", "2g", 0, 0, 0.2468], ["Mo", "1b", 0, 0, 0.5], ["Ru", "2h", 0.5, 0.5, 0.1277], ["Ru", "2h", 0.5, 0.5, 0.3847]], "relaxed_in": "r²SCAN", "starting_structure": "a calculated one from the Alexandria database"}, "values": {"sites": {"Ru1": {"isomer_shift_mm_per_s": -0.09, "quadrupole_coupling_mm_per_s": 0.14, "Vzz_1e21_V_per_m2": 1.83, "asymmetry": 0, "Vzz_axis": "along c"}, "Ru2": {"isomer_shift_mm_per_s": -0.04, "quadrupole_coupling_mm_per_s": -0.35, "Vzz_1e21_V_per_m2": -4.46, "asymmetry": 0, "Vzz_axis": "along c (towards a neighbouring Ru)"}}, "mean_isomer_shift_mm_per_s": -0.06}, "ground_state": {"method": "r²SCAN", "program": "dft", "energy_above_hull_meV_per_atom": 60, "magnetic_order": "none"}, "notes_on_the_results": {"notes": ["By Löwdin's projections, Ru1's d orbitals hold 7.61 electrons, and dxy + dx²−y² − (dxz + dyz)/2 − dz² is +0.04, with z along the axis of Vzz; Ru2's d orbitals hold 7.35 electrons, and dxy + dx²−y² − (dxz + dyz)/2 − dz² is −0.09, with z along the axis of Vzz. These counts move charge from anions to cations, so they compare only between sites with like neighbours, and to about 0.03 electron. A positive imbalance makes Vzz more positive, but uneven p orbitals, which aren't counted, often outweigh it.", "The remaining notes are on the crystal's structure and ground state.", "The crystal lies 60 meV per atom above another structure of this formula, one built by analogy with a form of CeSc₃Ru₄, in space group R-3m."]}, "run_times": {"this_property": ["r²SCAN single point with electric field gradients (8 atoms, 3,240 k-points): 24 s on 16 vCPUs (Intel Xeon).", "r²SCAN single point with electric field gradients (8 atoms, 1,452 k-points): 33 s on 4 vCPUs (Intel Xeon).", "r²SCAN single point (8 atoms, 676 k-points): 24 s on 4 vCPUs (Intel Xeon).", "Together these used 10 vCPU-minutes."]}}